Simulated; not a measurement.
{"formula": "In5Ga5Bi", "space_group": "P-6m2", "property": "Bader charges", "method": {"name": "r²SCAN, with Bader's analysis of the density", "program": "our DFT code", "known_error": "In our tests on over 100 crystals, our DFT code's and VASP's mean charges of an element differed by 0.01 e in the median, and by about 0.3 e at most, in perchlorates, where our DFT code's match a calculation with all the electrons."}, "notes": ["A Bader charge is not an oxidation state: in a salt it's usually smaller, and in an alloy it also counts how the atoms share the space.", "Our own script averages the atoms' charges, and gives any maximum of the density on a bond between two like atoms of a non-metal or metalloid to those atoms.", "Electrons between the atoms, as in an electride, count as an atom's unless the density has a maximum there.", "The values leave out spin–orbit coupling."], "structure": {"cell": {"a": 5.745, "c": 9.286}, "sites": [["In", "1a", 0, 0, 0], ["In", "2h", "1/3", "2/3", 0.336], ["In", "2i", "2/3", "1/3", 0.1809], ["Ga", "2g", 0, 0, 0.2932], ["Ga", "3k", 0.8209, 0.1791, 0.5], ["Bi", "1c", "1/3", "2/3", 0]], "relaxed_in": "r²SCAN", "starting_structure": "a calculated one from the Alexandria database"}, "values": {"mean_charges_e": {"In": 0.22, "Ga": -0.15, "Bi": -0.34}, "mean_basin_volumes_Å3": {"In": 26.2, "Ga": 19.9, "Bi": 35.1}}, "ground_state": {"method": "r²SCAN", "program": "our DFT code", "energy_above_hull_meV_per_atom": 104, "magnetic_order": "none"}, "run_times": {"this_property": ["Our DFT code, r²SCAN single point with Bader charges (11 atoms, 486 k-points): 50 s on 4 vCPUs (AMD EPYC)."]}}